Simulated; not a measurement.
{"material": "PtAl₂ with Cu on 1 of 7 Pt sites and In on 6 of 14 Al sites", "family": "alloyed compounds of solder joints and wire bonds", "design": {"compound": "PtAl2", "pad_additive": "Cu", "pad_percent": 20, "solder_additive": "In", "solder_percent": 40}, "formula": "Pt6CuAl8In6", "started_from": "a measured structure of the plain compound (Wyckoff, Crystal Structures, volume 1, 1963; Crystallography Open Database 9009032)", "space_group_of_that_start": "Fm-3m", "method": "r²SCAN, at 0 K, with the cell and atoms relaxed and without spin–orbit coupling", "check_against_measurements": {"summary": "For plain compounds the change of volume passed its check against diffraction, where differences between two missed by 1.6 percentage points (root mean square, 106 crystals), or 2.1 for those of Fe and Co (19). So did an additive's effect on it in alloys without Fe or Co, missing by 0.8 in 10 series. The heat was compared with calorimetry on 52 crystals, and on 11 additions, whose effects it missed by 3.7 kJ for each mole of atoms, against a bar of 2.5, and the energy above rivals is unchecked.", "properties": {"change of volume": {"bar": "missed, with an error in an additive's effect of 1.01 percentage points in alloys with Fe or Co, the only ones that missed, against a bar of 1 and 1.7 for predicting no change", "least_change_taken_as_resolved": "2.2 percentage points"}, "heat of reaction": {"bar": "missed, with an error in a change of 11 kJ for each mole of atoms, against a bar of 8 and 27 for predicting no change", "least_change_taken_as_resolved": "11.1 kJ/mol of atoms"}}}, "warnings": "The compound is in the lowest of the ordered structures that were tried, which isn't always the one that is known, and it may form only when hot or under pressure. Most measured compounds of Cu, Ni, Fe and Co give out more heat than is calculated, so a positive heat needn't mean that one doesn't form. The rivals are the elements and a list of binary compounds, calculated in the same way, with no solid solutions or ternary compounds. Phonons aren't tested.", "volume_change_on_forming_from_the_solid_elements_percent": 2.79, "heat_of_formation_kJ_per_mole_of_atoms": -67.55, "energy_above_its_rivals_kJ_per_mole_of_atoms": 4.72, "rivals_lowest_mixture_by_shares_of_the_atoms": {"In": 0.201, "Cu3Al": 0.063, "Pt2Al3": 0.608, "PtIn2": 0.127}, "largest_move_of_an_atom_on_relaxing_angstrom": 0.17, "largest_strain_of_the_cells_shape_percent": 0.5, "passes_the_test_of_stability": true, "test_of_stability": "On relaxing, no atom moves by over 0.6 Å and the cell's shape strains by at most 12%. The crystal also lies at most 5 kJ for each mole of atoms above its rivals, or, if the compound without additives already lies above its own rivals, at most 5 kJ more than that.", "volume_cubic_angstrom_per_atom": 18.998, "density_g_per_cm3": 8.902, "structure_before_relaxing": {"cell_angstrom": [[5.721, 3.303, 3.5311], [-5.721, 3.303, 3.5311], [0.0, -6.606, 3.5311]], "symbols": ["Cu", "In", "In", "Pt", "Al", "In", "Pt", "Al", "Al", "Pt", "In", "Al", "Pt", "Al", "Al", "Pt", "In", "In", "Pt", "Al", "Al"], "fractional_positions": [[-0.0, 0.0, -0.0], [0.32143, 0.03571, 0.89286], [0.96429, 0.10714, 0.67857], [0.14286, 0.57143, 0.28571], [0.46429, 0.60714, 0.17857], [0.10714, 0.67857, 0.96429], [0.28571, 0.14286, 0.57143], [0.60714, 0.17857, 0.46429], [0.25, 0.25, 0.25], [0.57143, 0.28571, 0.14286], [0.89286, 0.32143, 0.03571], [0.53571, 0.39286, 0.82143], [0.42857, 0.71429, 0.85714], [0.75, 0.75, 0.75], [0.39286, 0.82143, 0.53571], [0.71429, 0.85714, 0.42857], [0.03571, 0.89286, 0.32143], [0.67857, 0.96429, 0.10714], [0.85714, 0.42857, 0.71429], [0.17857, 0.46429, 0.60714], [0.82143, 0.53571, 0.39286]]}, "structure_after_relaxing": {"cell_angstrom": [[5.6994, 3.2906, 3.5455], [-5.6994, 3.2906, 3.5455], [0.0, -6.5811, 3.5455]], "symbols": ["Cu", "In", "In", "Pt", "Al", "In", "Pt", "Al", "Al", "Pt", "In", "Al", "Pt", "Al", "Al", "Pt", "In", "In", "Pt", "Al", "Al"], "fractional_positions": [[0.0, 0.0, -0.0], [0.32186, 0.03945, 0.89648], [0.96055, 0.10352, 0.67814], [0.15348, 0.56768, 0.30701], [0.46096, 0.60711, 0.18333], [0.10352, 0.67814, 0.96055], [0.30701, 0.15348, 0.56768], [0.60711, 0.18333, 0.46096], [0.26263, 0.26263, 0.26263], [0.56768, 0.30701, 0.15348], [0.89648, 0.32186, 0.03945], [0.53904, 0.39289, 0.81667], [0.43232, 0.69299, 0.84652], [0.73737, 0.73737, 0.73737], [0.39289, 0.81667, 0.53904], [0.69299, 0.84652, 0.43232], [0.03945, 0.89648, 0.32186], [0.67814, 0.96055, 0.10352], [0.84652, 0.43232, 0.69299], [0.18333, 0.46096, 0.60711], [0.81667, 0.53904, 0.39289]]}, "additives_sites": "One ordered arrangement, the lowest that the learned potential PET-MAD found on relaxing candidates. It also gave the starting volume.", "run_times": ["search of arrangements with the learned potential PET-MAD (21 atoms): 82 s on 16 vCPUs (AMD EPYC).", "r²SCAN relaxation of the cell, 2 runs (21 atoms): 78 to 216 s each on 16 vCPUs (Intel Xeon).", "r²SCAN bands in the DFT code (21 atoms): 35 s on 16 vCPUs (Intel Xeon)."]}